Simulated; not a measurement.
{"step": "Si2H6* → 2 SiH3*", "face": "Cu(111)", "about": "Part of a network of reactions for the thermal atomic layer deposition of Cu on itself. The slab was cut from the crystal at rev-vdW-DF2's lattice (a = 3.608 Å), and is 6.2 Å thick, with its lowest 50% of atoms held. In rev-vdW-DF2's tests of this slab with Cl, CO and an adatom, a finer k-mesh than the energies' moved an energy of adsorption by up to 0.02 eV (1.4%), a wider cell (where the site was the same) by 0.03 eV (2.2%), and more held layers by 0.04 eV (3.0%), where the percentages are of those energies' mean size.", "method": "Plane-wave PAW DFT in our DFT code. rev-vdW-DF2 made the structures and vibrations, from starts that learned potentials proposed, and r²SCAN+rVV10, optB88-vdW and RPBE are single points on those structures. optB88-vdW is close kin to rev-vdW-DF2, so their agreement shows little, and RPBE has no dispersion, so it binds large fragments too weakly. A star marks what is adsorbed. Each fragment is alone in its cell on a clean face, where a film that grows is crowded and rough. Energies are electronic, with no zero-point energy unless they say so. The slab is Cu64, with its lowest 32 atoms held, in a cell of 0.90 nm² by 22.5 Å, with a dipole correction. Its k-mesh is 2×2 shifted for structures and 4×4 shifted for energies, which are extrapolated from a Gaussian smearing of 0.2 eV. Each energy had a search for lower electronic states. rev-vdW-DF2's also tested for a magnet, and the other methods have spin only where it found one. Wavenumbers are with the slab held still, so by the reduced mass the stretch of a bond to one of its atoms is too low, by up to about half where that atom is much the lighter. Reactants and products are each at their lowest found, and apart, from runs that aren't among those timed here. For a metal complex that any cycle doses, a whole silane, H2, O2, O3 and N2O, that is only among the forms in which it lands from the gas. Free molecules and solids were relaxed in rev-vdW-DF2 too, in cells and meshes of their own, and each method has one cutoff for them and the slab. Atoms count as bonded within 1.22 times the sum of their covalent radii plus 0.1 Å, and hollows of different stacking aren't told apart.", "search": "The learned potential PET-MAD began 18 scans and 40 guesses with the bonds half made, and refined the lowest, which it also tried at 24 other places. Another learned potential climbed from 32 copies of the lowest tops. DFT tried 4 of the lowest paths, and a lower one may exist. Moves between sites and conformers are taken to be faster than the step. One calculator jumped between all these structures, which is the likely cause of any warning on its trajectory's energy.", "known_errors": ["Against 15 barriers of small molecules on Ru, Rh, Ir and NiAl, derived from measurements (three are those of functionals that match molecular beams, one of them RPBE), the mean absolute error was 0.41 eV (46% of the mean size) in rev-vdW-DF2, 0.50 (55%) in r²SCAN+rVV10, 0.35 (39%) in optB88-vdW and 0.16 (18%) in RPBE. On average rev-vdW-DF2 put the 7 from the gas 0.56 eV (77%) too low, the 5 splittings on the surface 0.29 eV (31%) too low and the 3 recombinations 0.28 eV (22%) too high. In rev-vdW-DF2, 29 differences between them of over 0.2 eV (0.87 on average) were 58% off, and 86% had the right sign. So rev-vdW-DF2 missed our pass mark (0.2 eV and 25%, with differences under 50% off and 85% right in sign). RPBE met it. Trends between faces are barely tested. No measured case had a halogen, a precursor or a large ligand, or was on Mo or a silicide.", "A random 162 steps were searched again on PET-MAD alone, about three times as hard and from another seed. In rev-vdW-DF2 its top was over 0.1 eV lower (about 14% of a typical barrier) in 24, and that much higher in 11. Only 10 of the lower ones were converged saddles that lead to the products, and those were at most 0.5 eV lower.", "As a test of the program alone, VASP made r²SCAN+rVV10 single points on the same structures for 1099 steps of smaller fragments without spin. Its barriers differed from our DFT code's by a mean 0.004 eV (0.6% of their mean size), and by at most 0.03."], "outcome": "The top is a saddle that was converged on DFT's forces, with a negative curvature along its mode. DFT relaxations from its two sides gave the structures before and after it. Those could stop at 0.05 eV/Å, so either may be a shelf and no true minimum.", "top_above_the_reactants_eV": {"rev-vdW-DF2": 0.07, "r²SCAN+rVV10": 0.1, "optB88-vdW": 0.05, "RPBE": 0.06, "range": "0.05 eV, of values near zero (0.05 eV without RPBE)"}, "top_above_the_free_molecule_eV": {"rev-vdW-DF2": -0.91, "r²SCAN+rVV10": -1.43, "optB88-vdW": -0.77, "RPBE": 0.12, "range": "1.55 eV, 192% of their mean size (0.66 eV without RPBE)", "signs": "differ, but only by RPBE's"}, "reaction_energy_eV": {"rev-vdW-DF2": -0.2, "r²SCAN+rVV10": -0.2, "optB88-vdW": -0.22, "RPBE": -0.24, "range": "0.04 eV, 19% of their mean size (0.02 eV without RPBE)", "signs": "agree"}, "rates": {"about": "By transition-state theory, at kT/h over the highest in free energy of the top and the two sides, with no tunnelling, diffusion or count of equivalent paths. Where two fragments meet, a constant is per site, and is to be multiplied by both coverages. The adsorbate's atoms vibrate harmonically on a rigid slab, with imaginary modes and those under 50 cm⁻¹ raised to that, which understates the entropy of what is loosely bound.", "°C": [200, 300, 400], "forward": {"rev-vdW-DF2_zero_point_change_to_the_top_eV": -0.02, "rev-vdW-DF2_prefactor_over_the_top_at_300_°C_per_s": "7.6e+12", "log10_rate_constant_per_s": {"rev-vdW-DF2": [12.4, 12.5, 12.6], "r²SCAN+rVV10": [12.0, 12.2, 12.3], "optB88-vdW": [12.5, 12.6, 12.7], "RPBE": [12.4, 12.5, 12.6], "range": [0.5, 0.4, 0.4], "range_without_RPBE": [0.5, 0.4, 0.4]}}, "backward": {"rev-vdW-DF2_zero_point_change_to_the_top_eV": 0.01, "rev-vdW-DF2_prefactor_over_the_top_at_300_°C_per_s": "1.2e+12", "log10_rate_constant_per_s": {"rev-vdW-DF2": [9.2, 9.7, 10.0], "r²SCAN+rVV10": [8.8, 9.4, 9.8], "optB88-vdW": [9.1, 9.6, 10.0], "RPBE": [8.9, 9.4, 9.8], "range": [0.4, 0.3, 0.2], "range_without_RPBE": [0.4, 0.3, 0.2]}}, "from_the_gas": {"about": "Of an ideal gas that is trapped at every collision, and then either leaves or takes this step, on 15 sites a nm².", "collisions_per_site_and_s_at_10_Pa": [10000.0, 9300.0, 8600.0], "log10_chance_per_collision": {"rev-vdW-DF2": [0.0, 0.0, 0.0], "r²SCAN+rVV10": [0.0, 0.0, 0.0], "optB88-vdW": [0.0, 0.0, 0.0], "RPBE": [-5.1, -4.8, -4.6], "range": [5.1, 4.8, 4.6], "range_without_RPBE": [0.0, 0.0, 0.0]}}}, "in_rev-vdW-DF2": {"apart": {"Si2H6*": "Si to 3 Cu (×2); H to 1 Cu (×2)", "SiH3*": "Si to 3 Cu; H to 1 Cu"}, "along_the_path": {"before": {"eV_against_the_top_on_the_structures_mesh": -0.1, "parting_Si1–Si5_Å": 2.87, "bonded": "Si to 3 Cu (×2); H to 1 Cu (×2)"}, "top": {"eV_against_the_top_on_the_structures_mesh": 0.0, "parting_Si1–Si5_Å": 3.61, "bonded": "Si to 3 Cu (×2); H to 1 Cu (×2)"}, "after": {"eV_against_the_top_on_the_structures_mesh": -0.32, "parting_Si1–Si5_Å": 4.5, "bonded": "Si to 3 Cu (×2); H to 1 Cu"}}, "at_the_top": {"bonds_to_the_slab_Å": {"Si1–Cu(s)": [2.38, 2.44, 2.59], "H3–Cu(s)": [1.77], "Si5–Cu(s)": [2.37, 2.49, 2.5], "H7–Cu(s)": [1.76]}, "own_bonds_Å": {"Si1–H2": 1.5, "Si1–H3": 1.59, "Si1–H4": 1.49, "Si5–H6": 1.5, "Si5–H7": 1.6, "Si5–H8": 1.49}, "bader_charge_e": -0.07, "bader_charges_e": {"Si1": 1.77, "H2": -0.62, "H3": -0.57, "H4": -0.62, "Si5": 1.77, "H6": -0.62, "H7": -0.56, "H8": -0.62}, "work_function_eV": {"clean": 5.02, "with_it": 4.8}, "d_band_centre_of_the_bonded_atoms_when_clean_eV": -2.44, "largest_move_of_a_slab_atom_Å": 0.25, "wavenumbers_cm-1": "78i 30 140 153 226 240 241 269 328 343 468 528 757 759 882 905 1021 1036 1584 1599 2079 2081 2122 2143", "structure_Å": "Si1 0.00 0.00 2.04; H2 0.49 1.24 2.73; H3 1.37 -0.78 1.77; H4 -0.56 -0.86 3.12; Si5 -3.22 -1.63 2.04; H6 -3.53 -2.94 2.70; H7 -4.68 -1.05 1.77; H8 -2.80 -0.72 3.14; Cu(s) -1.66 -0.87 0.25; Cu(s) 0.95 -0.92 0.06; Cu(s) -0.43 1.32 0.03; Cu(s) -2.90 -3.07 0.02; Cu(s) -4.28 -0.85 0.07"}}, "doubts": ["Some of these results are doubtful; see the notes after them."], "notes_on_the_results": {"doubts": ["On PET-MAD the molecule broke as it landed in 15 of 40 tries, so it probably also has a faster way to split than this one."]}, "run_times": ["a search for a fragment's poses with the learned potential PET-MAD (72 atoms): 480 s on 16 vCPUs (Intel Xeon).", "a search for a step's saddles with the learned potential PET-MAD (72 atoms): 738 s on 16 vCPUs (AMD EPYC).", "rev-vdW-DF2 search for a saddle and its ends in our DFT code, with the learned potential PET-MAD choosing the steps, 2 runs (72 atoms): 359 to 1,745 s each on 16 vCPUs (Intel Xeon).", "rev-vdW-DF2 relaxation of a slab in our DFT code (64 atoms): 33 s on 16 vCPUs (AMD EPYC).", "rev-vdW-DF2 single point on a slab in our DFT code, with a search for lower electronic states, 3 runs (64 to 72 atoms): 61 to 426 s each on 16 vCPUs (AMD EPYC, Intel Xeon).", "r²SCAN+rVV10 single point on a slab in our DFT code, with a search for lower electronic states, 2 runs (64 to 72 atoms): 156 to 885 s each on 16 vCPUs (AMD EPYC, Intel Xeon).", "optB88-vdW single point on a slab in our DFT code, with a search for lower electronic states, 2 runs (64 to 72 atoms): 51 to 61 s each on 16 vCPUs (AMD EPYC).", "RPBE single point on a slab in our DFT code, with a search for lower electronic states, 2 runs (64 to 72 atoms): 42 to 105 s each on 16 vCPUs (AMD EPYC, Intel Xeon).", "searches for saddles and their ends with a learned potential, and not DFT (72 atoms): 26 s on one shared H100.", "rev-vdW-DF2 force constants of an adsorbate by finite differences in our DFT code, 2 runs (72 atoms): 280 to 782 s each on 16 vCPUs (AMD EPYC, Intel Xeon)."]}